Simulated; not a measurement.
{"formula": "KAg11V4O16", "space_group": "Pbca", "property": "relaxed structure and ground state", "method": {"name": "PBEsol", "program": "dft", "in_general": "The crystal is relaxed with density functional theory in a plane-wave PAW code, using PBEsol, a GGA functional, with spin. DFT starts from a learned potential's guess (PET-MAD or PET-OMat) where that lies near the starting structure, and from the starting structure too where the guess goes far. A few collinear magnetic orders are tried wherever a moment survives, and the relaxation keeps the starting symmetry unless such an order lowers it. All this is at 0 K, for perfectly ordered crystals, without zero-point energy, spin–orbit coupling, a Hubbard U or long-range dispersion forces."}, "values": {"volume_Å3_per_atom": 13.93, "density_g_per_cm3": 6.28, "formation_energy_eV_per_atom": -1.198, "band_gap_eV": 0.8, "least_direct_gap_eV": 0.8, "magnetic_order": "none"}, "structure": {"cell": {"a": 10.301, "b": 16.491, "c": 10.496}, "sites": [["K", "4a", 0, 0, 0], ["Ag", "4b", 0, 0, 0.5], ["Ag", "8c", 0.0268, 0.1375, 0.276], ["Ag", "8c", 0.0318, 0.636, 0.7912], ["Ag", "8c", 0.2087, 0.6245, 0.9905], ["Ag", "8c", 0.2098, 0.122, 0.4731], ["Ag", "8c", 0.2479, 0.2459, 0.77], ["V", "8c", -0.0009, 0.2335, 0.984], ["V", "8c", 0.2419, 0.0031, 0.735], ["O", "8c", 0.0858, 0.6692, 0.4225], ["O", "8c", 0.0805, 0.0008, 0.6845], ["O", "8c", 0.0913, 0.2054, 0.5859], ["O", "8c", 0.1042, 0.1785, 0.89], ["O", "8c", 0.1079, 0.7121, 0.1188], ["O", "8c", 0.1779, 0.0799, 0.1741], ["O", "8c", 0.1838, 0.588, 0.675], ["O", "8c", 0.2418, 0.0033, 0.8994]], "relaxed_in": "PBEsol", "starting_structure": "a measured one from the Crystallography Open Database", "before_relaxation": {"space_group": "Pbca", "cell": {"a": 10.545, "b": 16.533, "c": 10.629}, "sites": [["K", "4a", 0, 0, 0], ["Ag", "4b", 0, 0, 0.5], ["Ag", "8c", 0.0185, 0.133, 0.2771], ["Ag", "8c", 0.0263, 0.632, 0.7862], ["Ag", "8c", 0.2149, 0.6259, 0.9903], ["Ag", "8c", 0.2156, 0.1233, 0.4781], ["Ag", "8c", 0.2449, 0.2462, 0.7547], ["V", "8c", 0.0012, 0.2316, 0.9866], ["V", "8c", 0.2405, 0.001, 0.7363], ["O", "8c", 0.0813, 0.6674, 0.421], ["O", "8c", 0.0836, 0.0002, 0.6836], ["O", "8c", 0.0892, 0.2055, 0.5844], ["O", "8c", 0.104, 0.1804, 0.8909], ["O", "8c", 0.104, 0.7136, 0.1089], ["O", "8c", 0.185, 0.0844, 0.1836], ["O", "8c", 0.1846, 0.5846, 0.6779], ["O", "8c", 0.2436, 0.0029, 0.8977]]}}, "measured": ["The calculation began from the structure of COD 1509622 (Jansen and Kovalevskiy, Zeitschrift fuer Anorganische und Allgemeine Chemie, 2006, doi:10.1002/zaac.200500411)."], "notes_on_the_results": {"notes": ["Relaxed KAg₁₁V₄O₁₆: space group Pbca, 128 atoms in the primitive cell, 13.93 Å³ per atom, 6.28 g/cm³", "Neighbours: K has 12 O at 2.71 to 3.41 Å [distorted KO₁₂ icosahedron]. Ag1 has 4 O (2 at 2.11 and 2 at 2.86 Å, the nearest two 180° apart) and 6 Ag (4 at 2.97 and 2 at 3.15 Å). Ag2 has 4 O (2 at 2.11 to 2.16 and 2 at 2.44 to 2.57 Å, the nearest two 171° apart) and 2 Ag at 2.81 and 2.98 Å [AgO₄, with angles of 90 to 171°]. Ag3 has 4 O (2 at 2.14, 1 at 2.46 and 1 at 2.52 Å, the nearest two 167° apart) and 3 Ag (1 at 2.78, 1 at 2.91 and 1 at 3.15 Å) [AgO₄, with angles of 89 to 167°]. Ag4 and Ag5 have 4 O at 2.19 to 2.45 Å and 3 Ag at 2.78 to 3.09 Å [AgO₄, with angles of 82 to 158°]. Ag6 has 5 O (2 at 2.24 to 2.28 and 3 at 2.60 to 2.87 Å, the nearest two 167° apart) and 4 Ag at 2.91 to 3.09 Å [1 more O at 3.13 Å]. V1 and V2 have 4 O at 1.69 to 1.78 Å [VO₄ tetrahedron, angles 107 to 115°]. O1 and O4 have 1 V at 1.69 to 1.72 Å, 3 Ag at 2.24 to 2.73 Å and 1 K at 3.04 to 3.34 Å. O2 has 1 V at 1.75 Å, 3 Ag (1 at 2.11, 1 at 2.52 and 1 at 2.57 Å) and 1 K at 3.41 Å. O3 has 1 V at 1.75 Å and 3 Ag (1 at 2.14, 1 at 2.19 and 1 at 2.60 Å). O5 has 1 V at 1.78 Å and 3 Ag (1 at 2.16, 1 at 2.23 and 1 at 2.28 Å). O6 has 1 V at 1.72 Å, 2 Ag at 2.11 and 2.37 Å and 1 K at 2.90 Å. O7 has 1 V at 1.72 Å, 3 Ag (1 at 2.14, 1 at 2.45 and 1 at 2.87 Å) and 1 K at 3.01 Å. O8 has 1 V at 1.73 Å, 3 Ag (1 at 2.26, 1 at 2.27 and 1 at 2.86 Å) and 1 K at 2.71 Å. The shortest Ag–V distance is 3.06 Å, K–Ag 3.61 Å and K–V 3.63 Å.", "DFT ends in this structure both from the starting structure and from a learned potential's guess.", "Formation energy: −1.198 eV per atom, from bcc K (space group Im-3m), fcc Ag (space group Fm-3m), bcc V (space group Im-3m) and O₂ molecules.", "Magnetism: no moments. No lower state came from starting with parallel or opposed spins.", "Band gap (PBEsol): 0.80 eV, direct, at Γ. The valence bands are as high at a point near k = (0, 0.33, 0), to within 0.01 eV. Here k is in the reciprocal axes of the conventional cell."]}, "run_times": {"this_calculation": ["The learned potential PET-OMat, first guess at the structure, which DFT may not use (128 atoms): 26 s on 4 vCPUs (AMD EPYC).", "PBEsol single point, 8 runs (128 atoms): from 38 s (8 k-points, light settings) to 5.9 min (8 k-points, spin-polarised) on 16 vCPUs, summing to 20 min.", "PBEsol relaxation, 2 runs (128 atoms): 2.5 min (18 k-points, 9 steps) and 3.4 min (8 k-points, 6 steps) on 16 vCPUs.", "PBEsol single point with band energies, 3 runs (128 atoms, 18 k-points): from 84 s (bands at 6 k-points) to 2.5 min (bands at 23 k-points) on 16 vCPUs, summing to 6.4 min.", "Together these used 8.6 vCPU-hours."]}}